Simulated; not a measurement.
{"formula": "Ca2Ni4GeSb3", "space_group": "P-4m2", "property": "plasma frequency and Fermi velocity", "method": {"name": "r²SCAN", "program": "The DFT code and BoltzTraP2 26.3.1", "known_error": "In our tests on 28 metals, its plasma frequencies missed the measured ones by 13% in the median and were mostly too high, most of all in the magnets Fe and FeSn, at 1.7 and 2.6 times the measured."}, "notes": ["BoltzTraP2 interpolated the bands from 680 irreducible k-points. The sums over the Fermi surface are at 300 K, without spin–orbit coupling. The plasma frequency is Drude's, unscreened. All electrons are taken to have one mean free path λ, which isn't calculated. Correlations that make electrons heavier are left out."], "structure": {"cell": {"a": 4.296, "c": 10.141}, "sites": [["Ca", "2g", 0, 0.5, 0.2496], ["Ni", "1a", 0, 0, 0], ["Ni", "1b", 0.5, 0.5, 0], ["Ni", "2g", 0, 0.5, 0.621], ["Ge", "1c", 0.5, 0.5, 0.5], ["Sb", "1d", 0, 0, 0.5], ["Sb", "2g", 0, 0.5, 0.8677]], "relaxed_in": "r²SCAN", "starting_structure": "a calculated one from the Alexandria database"}, "values": {"plasma_frequency_eV": 4.52, "rms_fermi_velocity_1e5_m_per_s": 5.29, "resistivity_times_mean_free_path_1e-16_ohm_m2": 13.2, "lowest_plasma_frequency_eV": 3.66, "highest_plasma_frequency_eV": 4.89, "resistivity_times_mean_free_path_along_best_axis_1e-16_ohm_m2": 11.4, "resistivity_times_mean_free_path_along_worst_axis_1e-16_ohm_m2": 19.3}, "ground_state": {"method": "r²SCAN", "program": "dft", "energy_above_hull_meV_per_atom": 43, "magnetic_order": "none"}, "notes_on_the_results": {"notes": ["The plasma frequency is 4.89 eV in the ab plane and 3.66 along c, with a root mean square of 4.52. On their own k-mesh, these sums have 0.52 states per eV and atom at the Fermi level.", "The resistivity times λ is 11.4 × 10⁻¹⁶ Ω m² in the ab plane and 19.3 along c, with a harmonic mean of 13.2."]}, "run_times": {"this_property": ["r²SCAN single point with band energies (10 atoms, 256 k-points, bands at 50 k-points): 32 s on 4 vCPUs (AMD EPYC).", "r²SCAN single point with band energies, 6 runs (10 atoms, 256 k-points): from 18 s (bands at 126 k-points) to 35 s (bands at 680 k-points) on 16 vCPUs (AMD EPYC), summing to 3.1 min.", "BoltzTraP2, band interpolation and Boltzmann transport, 4 runs (10 atoms, 6 bands): from 4 s (50 irreducible k-points) to 8 s (680 irreducible k-points) on 4 vCPUs (AMD EPYC), summing to 21 s.", "Together these used 53 vCPU-minutes."]}}